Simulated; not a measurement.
{"formula": "Eu3CmV4O16", "space_group": "C222", "property": "relaxed structure and formation energy", "method": {"name": "r²SCAN", "program": "dft", "known_error": "On compounds of Pa to Cm in our tests, with or without rVV10, it missed over 50 measured formation enthalpies by 0.07 to 0.08 eV per atom and 147 volumes by 2.2% on average."}, "notes": ["DFT took every step of the relaxation. No distortion of lower symmetry was looked for, except any that an order of spins or orbitals brings, so the crystal may be unstable against one.", "The values with spin–orbit coupling rest on a further run, with no atom moved and the spins started along c. All the others leave it out. With Pa to Cm we haven't tested the coupling's effect on the formation energy against measurement, and it can differ much between functionals and between programs.", "The hull is built from a list of measured and predicted phases of these elements, in the same method. Most of those were relaxed by a learned potential and then loosely by DFT, which in a few left the potential's cell as it was.", "In our tests the cohesive energies of 22 transition metals missed by 0.4 eV per atom on average, and a compound carries its elements' errors in proportion.", "In our tests the cohesive energies of Th to Cm missed by up to 1 eV per atom.", "The density takes Cm's mass number as 247.", "A label such as Eu1 counts that element's sites, in the structure's order.", "Our list of phases has no other structure of this formula, so none was compared.", "Nearly all the compounds of Cm from which the hull is built are copies of like elements' compounds, so a missing competing phase is likelier than usual.", "r²SCAN puts Eu's filled 4f levels too high, which narrows the gap of a compound of divalent Eu or closes it, and its volume can be 5% too small. It also binds trivalent Eu too weakly, by about 0.6 eV for each Eu atom beyond its usual error, in our test against measurement.", "Curium has no stable isotope, so this crystal is radioactive.", "Beside the open 4f shell of trivalent Ce, Eu or Yb, the gap in r²SCAN usually opens at the 4f levels, and was 4 to 8 times too narrow in our tests on five oxides.", "With spin–orbit coupling a gap in r²SCAN is usually too narrow, so it needn't be nearer the real one than the gap without.", "r²SCAN can choose the wrong magnetic order, or give one to a crystal that really has none."], "caution": "Some of these results are doubtful; see the notes after them.", "values": {"formation_energy_eV_per_atom": -3.028, "energy_above_hull_meV_per_atom": 0, "cohesive_energy_eV_per_atom": 6.13, "band_gap_eV": 0.19, "density_g_per_cm3": 5.75, "volume_Å3_per_atom": 14.0, "magnetic_order": "ferromagnetic", "kind_of_order_is_decided_in_this_method": true, "net_moment_μB_per_formula_unit": 25.0, "formation_energy_with_spin_orbit_eV_per_atom": -3.036, "band_gap_with_spin_orbit_eV": 0.0, "dimensions_of_bonding": 3, "is_polar": false, "nearest_neighbours_Å": {"V–O": 1.71, "Eu–O": 2.36, "Cm–O": 2.38}, "neighbours": {"Eu1 and Eu2": "8 O at 2.36 to 2.48 Å", "Cm": "8 O (4 at 2.38 and 4 at 2.49 Å) [distorted CmO₈ triangular dodecahedron]", "V1, V2 and V3": "4 O at 1.71 Å [VO₄ tetrahedron, angles 101 to 114°]", "O1 and O4": "1 V at 1.71 Å, 1 Cm at 2.38 to 2.49 Å and 1 Eu at 2.37 to 2.48 Å", "O2 and O3": "1 V at 1.71 Å and 2 Eu at 2.36 to 2.48 Å"}, "shortest_distances_of_other_pairs_Å": {"Eu–V": 3.19, "Cm–V": 3.19, "V–V": 3.96, "Eu–Eu": 3.96, "Eu–Cm": 3.97}, "lowest_mixture_of_other_formulas": [{"formula": "EuVO4", "space_group": "I4_1/amd", "share_of_atoms": 0.667, "formation_energy_eV_per_atom": -2.981, "structure_is_from": "the Materials Project"}, {"formula": "EuCm3V4O16", "space_group": "C222", "share_of_atoms": 0.333, "formation_energy_eV_per_atom": -3.124, "structure_is_by_analogy": true}], "energy_above_that_mixture_meV_per_atom": 0}, "structure": {"cell": {"a": 6.374, "b": 10.275, "c": 10.261}, "sites": [["Eu", "2a", 0, 0, 0], ["Eu", "4k", 0.25, 0.25, 0.249], ["Cm", "2c", 0.5, 0, 0.5], ["V", "2b", 0, 0.5, 0], ["V", "2d", 0, 0, 0.5], ["V", "4k", 0.25, 0.25, 0.7514], ["O", "8l", 0.0796, 0.3402, 0.66], ["O", "8l", 0.0785, 0.1599, 0.842], ["O", "8l", 0.171, 0.4092, 0.0905], ["O", "8l", 0.1699, 0.091, 0.4088]], "relaxed_in": "r²SCAN", "before_relaxation": {"source": "a guess, made by putting other elements into another crystal's structure, with its cell estimated from like compounds, by learned potentials and a fit to DFT's volumes", "space_group": "C222", "cell": {"a": 6.384, "b": 10.278, "c": 10.281}, "sites": [["Eu", "2a", 0, 0, 0], ["Eu", "4k", 0.25, 0.25, 0.2504], ["Cm", "2c", 0.5, 0, 0.5], ["V", "2b", 0, 0.5, 0], ["V", "2d", 0, 0, 0.5], ["V", "4k", 0.25, 0.25, 0.7483], ["O", "8l", 0.0777, 0.3414, 0.6574], ["O", "8l", 0.0798, 0.1584, 0.8399], ["O", "8l", 0.1715, 0.4085, 0.0909], ["O", "8l", 0.173, 0.0907, 0.4092]]}}, "notes_on_the_results": {"notes": ["Through its 8 O, Eu1 shares edges with 4 Eu and 2 V, and corners with 4 V. Through its 8 O, Eu2 shares edges with 2 Eu, 2 Cm and 2 V, and corners with 4 V. Through its 8 O, Cm shares edges with 4 Eu and 2 V, and corners with 4 V. Through its 4 O, V1 shares edges with 2 Eu, and corners with 4 Eu. Through its 4 O, V2 shares edges with 2 Cm, and corners with 4 Eu. Through its 4 O, V3 shares edges with 2 Eu, and corners with 2 Eu and 2 Cm.", "The formation energy is relative to distorted bcc Eu (antiferromagnetic in r²SCAN), antiferromagnetic distorted double hcp Cm, bcc V and O₂ molecules.", "The relaxed crystal is itself among the listed phases, one built by analogy with a form of GdY₃V₄O₁₆.", "Its Eu has a moment of about 6 μB, which marks it as trivalent, or nearly so. The real trivalent ion has no moment in its ground state, since its orbital moment, which is left out here, cancels its spin. r²SCAN also puts its one empty majority-spin 4f level at or just above the Fermi level, which closes any real gap or makes it far too narrow.", "Whether the band gap is direct is left open, since the calculated cell is nearly 2 copies of a smaller one, whose bands it folds together.", "With spin–orbit coupling any gap is at most 0.05 eV."]}, "run_times": {"relaxation_and_ground_state": ["r²SCAN single point, 5 runs (24 atoms, 32 k-points, spin-polarised): from 2.5 min (light settings) to 6.5 min on 4 vCPUs (Intel Xeon), summing to 19 min.", "r²SCAN single point, 14 runs (spin-polarised): from 76 s (24 atoms, 32 k-points, light settings) to 22 min (48 atoms, 16 k-points, light settings) on 16 vCPUs (Intel Xeon), summing to 1.8 h.", "r²SCAN single point (48 atoms, 72 k-points, spin-polarised): 72 min on 32 vCPUs (Intel Xeon).", "r²SCAN relaxation, 2 runs (spin-polarised): 6.0 min (24 atoms, 48 k-points, 6 steps) and 74 min (48 atoms, 45 k-points, 7 steps) on 16 vCPUs (Intel Xeon).", "r²SCAN single point, with its SCF unconverged (48 atoms, 72 k-points, spin-polarised): 52 min on 16 vCPUs (Intel Xeon).", "r²SCAN single point with band energies, 3 runs (24 atoms, spin-polarised): from 1.8 min (32 k-points, bands at 17 k-points) to 7.7 min (144 k-points, bands at 31 k-points) on 16 vCPUs (Intel Xeon), summing to 16 min.", "r²SCAN+SOC single point with band energies (24 atoms, 32 k-points, bands at 17 k-points): 12 min on 16 vCPUs (Intel Xeon).", "Together these used 111 vCPU-hours."]}}